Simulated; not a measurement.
{"what": "The passage of one Ir atom through monolayer 1H-WSe₂ with no defect.", "series": ["Metals through monolayer 1H-WSe₂ with no defect (the metal changes)", "Ir through monolayer 1H-WSe₂ with no defect, under biaxial tension (the strain changes)", "Ir through openings in monolayer 1H-WSe₂ (the opening changes)", "Ir through sheets with no defect (the sheet changes)"], "method": "Plane-wave PAW DFT in our DFT code, with a smooth cutoff about 570 eV, Gaussian smearing of 0.01 eV, a dipole correction and a search for lower electronic states at each minimum and top. Structures, and every value that names no other method, are from r²SCAN+rVV10 on Γ alone, at its own lattice constant. The values of HSE06+rVV10, rev-vdW-DF2, RPBE are single points at those structures, and not their own minima or saddles. HSE06's rVV10 has our DFT code's own fitted damping. RPBE has no dispersion. VASP 6.6.1 repeated r²SCAN+rVV10's single points with its own PAW datasets, at 600 eV. Each value under energies includes the change that r²SCAN+rVV10 gave on a Γ-centred 3×3 k-mesh. The periodic cell is neutral, with one guest, and the sheet free-standing, with no substrate, metal film or field. Energies are static, with no zero-point or thermal terms, and with collinear spin and no spin–orbit coupling.", "search": "The learned potential PET-MAD-S 1.6 proposed the structures: it dropped the atom on up to ten spots of each face (or of one, where they're alike) and put it at 16 random places in the sheet, all within 2.5 Å of the cell's middle, and relaxed 9 ways through, of which 2 had their minima relaxed in DFT. The minima and tops given here were then relaxed in r²SCAN+rVV10, with every atom free and the cell fixed, the tops by a climbing elastic band. The atom was also dropped on any of the usual sites that those lacked in r²SCAN+rVV10 itself. The path is the lowest over all those hops, which may be joined through copies by symmetry. Hops that looked far lower than the highest weren't climbed. No path was tried on which the atom stays behind in place of one of the sheet's, so a lower route may exist.", "lab_check": "The barriers are unchecked, as we found no measured one for a metal's passage through a known opening. Against related measurements, mostly on supported sheets or bulk crystals, r²SCAN+rVV10 missed two of our marks. Taking a top under the free atom's energy plus 0.3 eV as passable, it gave 4 of 5 reported outcomes (3 of them inferred with DFT's help), but not the only one that was blocked, Au at bilayer silica. For K on graphene it gave a binding 46% (0.46 eV) stronger, and a height just over 7% lower, than those on graphite, against marks of 25% and 7%. It met our marks on 6 bond lengths in graphene's holes (1.2% off on average; 4 are EXAFS fits of N-doped carbon powders) and on adatoms' sites and magnetism (5 of 6 right, but not Co's site).", "known_errors": "The search can miss a lower path or minimum. A second one, with other random starts and twice the effort, moved 5 of 58 random cases' barriers by over 0.1 eV: one down by 0.4 eV (53%), and four up by 8 to 14%. Another learned potential led DFT to a barrier over 0.1 eV lower in 2 of 27 (by 4 to 5%), and to such a deeper minimum in 1 of 28 (by 7% of its binding). Cells about twice as large moved 10 barriers by 0.05 eV on average (1.5% of their mean, but 45% of the smallest), and their binding energies by up to 7%, though the cases that depend most on the k-mesh weren't among them. In 4 cases VASP, on the same structures, differed by up to 0.02 eV in the barrier (at most 8%) and up to 0.13 eV in the binding energy (29% of that one).", "definitions": "A minimum counts if the guest has pulled none of the sheet's atoms from its place, or else only where no other was found. A landing is the lowest such one that an atom dropped from that side relaxed into, which can lie within the sheet, or at which the proposed paths stopped at over 2.2 Å from the middle on that side, if the way from there has the same top. A barrier is the path's top over that landing, so it leaves out the energy to get away again afterwards. The binding energy is the free atom's and the empty sheet's, less that of the deepest minimum that counts, which needn't lie on the path. A height is over the sheet's middle plane, as that lies about the atom. The solid metal is fcc Ir.", "empty_sheet": {"cell": "W27Se54", "unstrained_lattice_constant_A": 3.299, "faces_are_alike": true, "widest_straight_channel_radius_to_the_nuclei_A": 1.9, "cell_moment_muB": {"r²SCAN+rVV10": 0.0, "HSE06+rVV10": 0.0, "rev-vdW-DF2": 0.0, "RPBE": 0.0, "r²SCAN+rVV10 in VASP": 0.0}, "highest_filled_and_lowest_empty_level_from_the_upper_vacuum_eV": {"r²SCAN+rVV10": [-5.34, -3.64], "HSE06+rVV10": [-5.56, -3.5]}}, "free_atom_moment_muB": {"r²SCAN+rVV10": 3.0, "HSE06+rVV10": 3.0, "rev-vdW-DF2": 3.0, "RPBE": 3.0, "r²SCAN+rVV10 in VASP": 3.0}, "outcome": "A trap lies on the path, out of which the atom has to climb about 1.5 eV in r²SCAN+rVV10, more than the barrier from above.", "energies": {"barrier_from_above_eV": {"r²SCAN+rVV10": 1.35, "HSE06+rVV10": 1.37, "rev-vdW-DF2": 1.36, "RPBE": 1.71, "r²SCAN+rVV10 in VASP": 1.36}, "binding_energy_eV": {"r²SCAN+rVV10": 2.7, "HSE06+rVV10": 2.55, "rev-vdW-DF2": 2.94, "RPBE": 1.7, "r²SCAN+rVV10 in VASP": 2.65}, "top_over_the_free_atom_eV": {"r²SCAN+rVV10": -1.2, "HSE06+rVV10": -1.14, "rev-vdW-DF2": -1.47, "RPBE": -0.14, "r²SCAN+rVV10 in VASP": -1.15}, "top_over_the_deepest_minimum_eV": {"r²SCAN+rVV10": 1.5, "HSE06+rVV10": 1.41, "rev-vdW-DF2": 1.47, "RPBE": 1.56, "r²SCAN+rVV10 in VASP": 1.5}, "deepest_minimum_over_the_solid_metal_eV": {"r²SCAN+rVV10": 4.88}, "top_over_the_solid_metal_eV": {"r²SCAN+rVV10": 6.38}}, "agreement": {"barrier_from_above": "The 4 functionals span 0.36 eV (27% of r²SCAN+rVV10's value), and agree on the sign.", "binding_energy": "The 4 functionals span 1.24 eV (46% of r²SCAN+rVV10's value), and agree on the sign.", "top_over_the_free_atom": "The 4 functionals span 1.33 eV (111% of r²SCAN+rVV10's value), and agree on the sign."}, "landing_from_above": {"height_A": 2.71, "nearest_neighbours_A": {"Se": [2.34, 2.34, 2.35], "W": [2.7]}, "guest_hirshfeld_moment_muB": 0.62, "guest_bader_charge_e": -0.12, "largest_move_of_a_sheet_atom_A": 0.26, "cell_moment_muB": {"r²SCAN+rVV10": 1.0, "HSE06+rVV10": 1.0, "rev-vdW-DF2": 1.0, "RPBE": 1.0, "r²SCAN+rVV10 in VASP": 1.0}, "highest_filled_and_lowest_empty_level_from_the_upper_vacuum_eV": {"r²SCAN+rVV10": [-4.88, -4.5], "HSE06+rVV10": [-5.18, -4.19]}}, "deepest_minimum": {"height_A": 1.31, "nearest_neighbours_A": {"W": [2.25, 2.77, 2.77], "Se": [2.35, 2.35, 2.67]}, "guest_hirshfeld_moment_muB": 0.29, "guest_bader_charge_e": -0.43, "sheet_bonds_opened": ["Se–W from 2.53 to 3.46 Å", "Se–W from 2.53 to 3.46 Å"], "largest_move_of_a_sheet_atom_A": 0.77, "cell_moment_muB": {"r²SCAN+rVV10": 1.0, "HSE06+rVV10": 1.0, "rev-vdW-DF2": 1.0, "RPBE": 1.0, "r²SCAN+rVV10 in VASP": 1.0}, "highest_filled_and_lowest_empty_level_from_the_upper_vacuum_eV": {"r²SCAN+rVV10": [-4.94, -4.44], "HSE06+rVV10": [-5.23, -4.3]}}, "top_of_the_path": {"height_A": 0.74, "nearest_neighbours_A": {"Se": [2.39, 2.43, 2.48, 2.59], "W": [2.4, 2.59, 2.62]}, "guest_hirshfeld_moment_muB": 0.14, "guest_bader_charge_e": -0.31, "sheet_bonds_opened": ["Se–W from 2.53 to 4.16 Å"], "largest_move_of_a_sheet_atom_A": 1.01, "cell_moment_muB": {"r²SCAN+rVV10": 1.0, "HSE06+rVV10": 1.0, "rev-vdW-DF2": 1.0, "RPBE": 1.0, "r²SCAN+rVV10 in VASP": 1.0}, "highest_filled_and_lowest_empty_level_from_the_upper_vacuum_eV": {"r²SCAN+rVV10": [-4.82, -4.56], "HSE06+rVV10": [-5.09, -4.48]}, "energy_of_bending_the_sheet_alone_eV": 6.31}, "path": {"about": "From above to below, in r²SCAN+rVV10, without the finer mesh. Energies count from the landing from above, and the images' include the smearing's entropy.", "steps": [{"minimum_eV": 0.0, "height_A": 2.71, "nearest_neighbours_A": {"Se": [2.34, 2.34, 2.35], "W": [2.7]}}, {"hop": "climbed", "top_eV": 0.52, "images_height_A": [2.71, 2.5, 2.07, 1.71, 1.31], "images_eV": [0.0, 0.27, 0.52, 0.4, -0.21], "images_cell_moment_muB": [1.0, 1.0, 1.0, 1.0, 1.0]}, {"minimum_eV": -0.21, "height_A": 1.31, "nearest_neighbours_A": {"W": [2.25, 2.77, 2.77], "Se": [2.35, 2.35, 2.67]}}, {"hop": "climbed", "top_eV": 1.28, "images_height_A": [1.31, 1.1, 0.74, 0.35, -0.0], "images_eV": [-0.21, 0.19, 1.28, 0.67, 0.2], "images_cell_moment_muB": [1.0, 1.0, 1.0, 1.0, 1.0]}, {"minimum_eV": 0.2, "height_A": -0.0, "nearest_neighbours_A": {"W": [2.39, 2.65, 2.66], "Se": [2.4, 2.4, 2.53, 2.54]}}, {"hop": "a copy of another by symmetry", "top_eV": 1.28, "images_height_A": [0.0, -0.35, -0.74, -1.1, -1.31], "images_eV": [0.2, 0.67, 1.28, 0.19, -0.21], "images_cell_moment_muB": [1.0, 1.0, 1.0, 1.0, 1.0]}, {"minimum_eV": -0.21, "height_A": -1.31, "nearest_neighbours_A": {"W": [2.25, 2.77, 2.77], "Se": [2.35, 2.35, 2.67]}}, {"hop": "a copy of another by symmetry", "top_eV": 0.52, "images_height_A": [-1.31, -1.71, -2.07, -2.5, -2.71], "images_eV": [-0.21, 0.4, 0.52, 0.27, 0.0], "images_cell_moment_muB": [1.0, 1.0, 1.0, 1.0, 1.0]}, {"minimum_eV": 0.0, "height_A": -2.71, "nearest_neighbours_A": {"Se": [2.34, 2.34, 2.35], "W": [2.7]}}], "higher_paths_tops_eV": [1.45]}, "structures": {"about": "Cartesian positions in Å, from r²SCAN+rVV10, of the guest and of 24 of the sheet's atoms about its way.", "cell": [[14.846, 8.572, 0.0], [-14.846, 8.572, 0.0], [0.0, 0.0, 17.0]], "empty": ["W 3.30 1.90 0.00", "W 0.00 1.90 0.00", "Se 1.65 0.95 1.67", "Se 1.65 0.95 -1.67", "Se 0.00 3.81 1.67", "Se 0.00 3.81 -1.67", "W -3.30 -3.81 0.00", "Se -1.65 -4.76 1.67", "Se -1.65 -4.76 -1.67", "W 0.00 -3.81 0.00", "W -1.65 -0.95 0.00", "Se 0.00 -1.90 1.67", "Se 0.00 -1.90 -1.67", "W 1.65 -0.95 0.00", "Se 3.30 -1.90 1.67", "Se 3.30 -1.90 -1.67", "W -4.95 -0.95 0.00", "Se -3.30 -1.90 1.67", "Se -3.30 -1.90 -1.67", "Se -4.95 0.95 1.67", "Se -4.95 0.95 -1.67", "W -3.30 1.90 0.00", "Se -1.65 0.95 1.67", "Se -1.65 0.95 -1.67"], "landing_from_above": ["Ir -1.63 -0.95 2.81", "W 3.30 1.90 0.00", "W 0.02 1.90 0.04", "Se 1.66 0.95 1.70", "Se 1.63 0.94 -1.65", "Se 0.02 3.84 1.67", "Se 0.00 3.79 -1.66", "W -3.28 -3.83 0.03", "Se -1.64 -4.78 1.70", "Se -1.65 -4.75 -1.65", "W 0.00 -3.84 0.02", "W -1.62 -0.96 0.10", "Se 0.19 -2.02 1.78", "Se -0.03 -1.89 -1.59", "W 1.67 -0.95 0.03", "Se 3.35 -1.91 1.66", "Se 3.29 -1.90 -1.67", "W -4.97 -0.91 0.03", "Se -3.48 -1.98 1.81", "Se -3.26 -1.88 -1.57", "Se -4.98 0.97 1.70", "Se -4.95 0.95 -1.67", "W -3.35 1.91 0.02", "Se -1.68 1.16 1.81", "Se -1.66 0.91 -1.58"], "deepest_minimum": ["Ir -0.54 -0.31 1.50", "W 3.32 1.92 0.09", "W -0.04 2.11 0.26", "Se 1.75 1.01 1.86", "Se 1.56 0.90 -1.38", "Se 0.03 4.04 1.80", "Se 0.00 3.79 -1.61", "W -3.34 -3.83 -0.07", "Se -1.70 -4.80 1.64", "Se -1.61 -4.75 -1.68", "W 0.05 -3.89 0.08", "W -1.89 -1.09 -0.12", "Se 0.44 -2.36 2.10", "Se 0.05 -1.93 -1.49", "W 1.81 -1.09 0.26", "Se 3.51 -2.00 1.80", "Se 3.28 -1.90 -1.61", "W -4.98 -0.98 -0.07", "Se -3.42 -1.97 1.63", "Se -3.45 -1.99 -1.87", "Se -5.01 0.93 1.64", "Se -4.92 0.98 -1.68", "W -3.35 1.99 0.08", "Se -1.82 1.56 2.10", "Se -1.65 1.00 -1.49"], "top_of_the_path": ["Ir -0.50 -0.18 0.86", "W 3.27 1.91 0.05", "W -0.01 2.28 0.20", "Se 1.61 1.00 1.81", "Se 1.56 0.98 -1.50", "Se 0.03 4.11 1.83", "Se -0.01 3.91 -1.66", "W -3.56 -3.89 -0.06", "Se -1.67 -4.74 1.52", "Se -1.69 -4.70 -1.69", "W 0.19 -3.90 -0.08", "W -1.68 -1.93 -0.27", "Se 0.27 -2.22 1.84", "Se 0.28 -2.05 -1.83", "W 1.82 -1.10 0.04", "Se 3.44 -1.98 1.70", "Se 3.39 -1.92 -1.72", "W -5.01 -0.98 -0.01", "Se -3.40 -1.98 1.62", "Se -3.53 -1.98 -1.87", "Se -4.99 0.93 1.71", "Se -4.87 0.98 -1.59", "W -3.38 2.08 0.19", "Se -1.75 1.50 2.09", "Se -1.62 0.83 -1.11"]}, "run_times": ["relaxation with r²SCAN+rVV10 in our DFT code (3 atoms): 8 s on 8 vCPUs (AMD EPYC).", "starting structures, relaxed by the learned potential PET-MAD-S 1.6 (81 atoms): 38 s on 4 vCPUs (AMD EPYC).", "r²SCAN+rVV10 relaxations in our DFT code, with searches for lower electronic states, 10 runs (81 to 82 atoms): 138 to 876 s each on 16 vCPUs (AMD EPYC, Intel Xeon).", "a search for resting places and paths, by the learned potential PET-MAD-S 1.6 (82 atoms): 1,179 s on 8 vCPUs (AMD EPYC).", "r²SCAN+rVV10 climbing elastic band in our DFT code, with a search for lower electronic states at its top, 4 runs (82 atoms): 1,071 to 1,649 s each on 16 vCPUs (AMD EPYC).", "single points in our DFT code, with searches for lower electronic states, by r²SCAN+rVV10, rev-vdW-DF2, RPBE, 5 runs (1 to 82 atoms): 139 to 1,072 s each on 16 vCPUs (AMD EPYC).", "HSE06+rVV10 single point in our DFT code, started from r²SCAN+rVV10's, with searches for lower electronic states, 5 runs (1 to 82 atoms): 32 to 65 s each on one H200.", "single points in our DFT code, with searches for lower electronic states, by r²SCAN+rVV10 (81 atoms): 776 s on 16 vCPUs (AMD EPYC).", "r²SCAN+rVV10 relaxation of the solid metal in our DFT code (1 atoms): 9 s on 8 vCPUs (AMD EPYC)."]}